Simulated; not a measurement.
{"formula": "Nd3MnAlS7", "space_group": "P6_3", "property": "relaxed structure and formation energy", "method": {"name": "r²SCAN", "program": "our DFT code", "known_error": "On compounds of trivalent lanthanides with 4f in the core in our tests, it missed measured volumes by 1.5% and five formation enthalpies by 0.1 eV per atom on average. Its competing phases and elements may have used one too. Put on one zero, their energies agreed within 0.13 meV per atom in nine of ten, but about one magnetic run in fifty ended in another state."}, "notes": ["A learned potential took the relaxation's first steps, and DFT finished it. No distortion of lower symmetry was looked for, except any that an order of spins or orbitals brings, so the crystal may be unstable against one.", "The hull is built from a list of measured and predicted phases of these elements, in the same method. Most of those were relaxed by a learned potential and then loosely by DFT, which in a few left the potential's cell as it was.", "A label such as S1 counts that element's sites, in the structure's order.", "Our list of phases has no other structure of this formula, so none was compared.", "Nd is calculated as trivalent, with its 4f electrons held in the core, so their moment and levels are left out. Its PAW file is pslibrary's, regenerated with an added f projector that was set by agreement with VASP.", "Holding 4f in the core leaves false steps in formation energy from one lanthanide to the next. The energy above the hull mostly cancels these steps. A frozen 4f shell overstates the lanthanides' contraction. In our r²SCAN tests against measured cells, insulators' volumes were typically 2% too large with Pr or Nd and 1 to 2% too small with Dy to Tm, against 0.5% too large with Y, La or Lu.", "r²SCAN can choose the wrong magnetic order, or give one to a crystal that really has none."], "caution": "Some of these results are doubtful; see the notes after them.", "values": {"formation_energy_eV_per_atom": -1.973, "energy_above_hull_meV_per_atom": 0, "band_gap_eV": 1.93, "gap_is_direct": false, "least_direct_gap_eV": 2.02, "density_g_per_cm3": 4.6, "volume_Å3_per_atom": 22.22, "magnetic_order_without_4f_moments": "antiferromagnetic", "kind_of_order_is_decided_in_this_method": true, "net_moment_without_4f_moments_μB_per_formula_unit": 0.0, "dimensions_of_bonding": 3, "is_polar": true, "nearest_neighbours_Å": {"Al–S": 2.22, "Mn–S": 2.53, "Nd–S": 2.84}, "neighbours": {"Nd": "8 S (7 at 2.84 to 3.04 and 1 at 3.68 Å), 1 Mn at 3.52 Å and 1 Al at 3.63 Å [1 more S at 4.15 Å]", "Mn": "6 S (3 at 2.53 and 3 at 2.63 Å) and 2 Mn at 3.07 Å [MnS₆ octahedron]", "Al": "4 S (1 at 2.22 and 3 at 2.25 Å) [AlS₄ tetrahedron, angles 105 to 114°]", "S1": "1 Al at 2.22 Å and 3 Nd at 2.87 Å", "S2": "2 Mn at 2.53 and 2.63 Å and 4 Nd (1 at 2.89, 2 at 2.94 and 1 at 3.68 Å)", "S3": "1 Al at 2.25 Å and 3 Nd (1 at 2.84, 1 at 2.92 and 1 at 3.04 Å)"}, "lowest_mixture_of_other_formulas": [{"formula": "Nd9Al5S21", "space_group": "R3", "share_of_atoms": 0.583, "formation_energy_eV_per_atom": -2.017, "structure_is_from": "the Materials Project"}, {"formula": "Nd2S3", "space_group": "Pnma", "share_of_atoms": 0.25, "formation_energy_eV_per_atom": -2.39, "structure_is_from": "the Materials Project"}, {"formula": "MnS", "space_group": "F-43m", "share_of_atoms": 0.167, "formation_energy_eV_per_atom": -1.12, "structure_is_from": "the Materials Project"}], "energy_above_that_mixture_meV_per_atom": -12}, "structure": {"cell": {"a": 10.009, "c": 6.146}, "sites": [["Nd", "6c", 0.1466, 0.3774, 0], ["Mn", "2a", 0, 0, 0.3016], ["Al", "2b", "1/3", "2/3", 0.4213], ["S", "2b", "1/3", "2/3", 0.783], ["S", "6c", 0.0951, 0.2373, 0.565], ["S", "6c", 0.0981, 0.5776, 0.2735]], "relaxed_in": "r²SCAN", "before_relaxation": {"source": "a calculated one from the Materials Project", "space_group": "P6_3", "cell": {"a": 10.003, "c": 6.111}, "sites": [["Nd", "6c", 0.1466, 0.3767, 0], ["Mn", "2a", 0, 0, 0.2796], ["Al", "2b", "1/3", "2/3", 0.4217], ["S", "2b", "1/3", "2/3", 0.7869], ["S", "6c", 0.0953, 0.2394, 0.5534], ["S", "6c", 0.0976, 0.5768, 0.2735]]}}, "notes_on_the_results": {"notes": ["Through its 8 S, Nd shares faces with 2 Nd and 2 Mn, edges with 4 Nd and 1 Al, and corners with 6 Nd, 2 Mn and 2 Al. Through its 6 S, Mn shares faces with 6 Nd and 2 Mn, and corners with 6 Nd. Through its 4 S, Al shares edges with 3 Nd, and corners with 6 Nd.", "The formation energy is relative to double hcp Nd, antiferromagnetic δ-Mn (lower in r²SCAN than its usual form), fcc Al and orthorhombic S₈.", "The MnS in the mixture lies 45 meV per atom below its usual form, which is in space group Fm-3m (COD 9008675).", "The band gap is indirect, from A to a point near k = (0.3, 0.35, 0.41). The least direct gap lies at a point near k = (0.29, 0.08, 0.44). Here k is in the reciprocal axes of the conventional cell.", "Without a U, the gap in r²SCAN of a compound with moments on an open d shell can be several times too narrow."]}, "run_times": {"relaxation_and_ground_state": ["The learned potential PET-OMat, first guess at the structure, which DFT may not use (24 atoms): 8 s on 4 vCPUs (AMD EPYC).", "Our DFT code, r²SCAN single point, 3 runs (24 atoms, spin-polarised): from 19 s (16 k-points, light settings) to 21 s (36 k-points) on 4 vCPUs (AMD EPYC), summing to 60 s.", "Our DFT code, r²SCAN single point, 6 runs (spin-polarised): from 13 s (48 atoms, 2×2×2 k-mesh, light settings) to 26 s (48 atoms, 8 k-points, light settings) on 16 vCPUs (AMD EPYC), summing to 2.1 min.", "Our DFT code, r²SCAN relaxation, 2 runs (24 atoms, 36 k-points, spin-polarised): 29 s (5 steps) and 30 s (6 steps) on 16 vCPUs (AMD EPYC).", "Our DFT code, r²SCAN single point with band energies, 4 runs (24 atoms, 96 k-points, spin-polarised): from 26 s (bands at 1 k-point) to 71 s (bands at 66 k-points) on 16 vCPUs (AMD EPYC), summing to 3.4 min.", "Together these used 1.8 vCPU-hours."]}}